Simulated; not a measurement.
{"property": "hyperfine couplings of a paramagnetic defect, as ESR and ENDOR would see them", "host": "Hf₀.₅Zr₀.₅O₂ in hafnia's polar orthorhombic form, with Hf and Zr in alternate (001) planes", "formula": "HfZrO4", "defect": "Ga on a site of Hf next to La on a site of Zr", "symbol": "Ga_Hf–La_Zr", "charge": -1, "spin_S": "1/2", "method": "Every coupling is calculated by DFT, and not measured, in the plane-wave PAW program VASP 6.6.1 (a patched build), with the tensors as in Szász, Hornos, Marsman and Gali (Phys. Rev. B 88, 075202). Each is under its method's name: the screened hybrid HSE06; DD-PBE0, an unscreened hybrid with a share of 1/ε∞ = 0.205 of exact exchange (with ε∞ from r²SCAN in our DFT code); the meta-GGA r²SCAN; or the GGA PBEsol. With less exact exchange a trapped carrier tends to spread further. The cell has 144 sites, on r²SCAN's lattice from our DFT code, with the Γ point alone, a cutoff of 405 eV and the PAW files Ga_d_GW, Hf_sv, La_GW, O and Zr_sv_GW. The starting structure and the spin came from an earlier search over sites, shapes and spins, in r²SCAN and HSE06 in our DFT code. HSE06 relaxed it at that spin, aiming at forces under 0.05 eV/Å. Each method was then made self-consistent at that one structure and spin, from HSE06's orbitals. The contact term includes VASP's perturbative term for the core's polarisation at O, which VASP finds with a GGA's potential in every method. It leaves out the frozen core's polarisation at Ga, Hf, La and Zr. No quadrupole coupling is given for La and Hf, as the field gradient there depends too much on the PAW file or on spin–orbit coupling. The calculation is scalar-relativistic, with no spin–orbit coupling, and so has no g shift and no orbital term. It has no vibrations either. Nuclear spins, moments and abundances are from EasySpin's table, after Stone (IAEA INDC(NDS)-0658 and 0650).", "lab_check": "For nuclei other than transition-metal guests' own, the method passed its check against 73 measured couplings of 45 centres: HSE06's median error in a coupling's size was 7%, with 65 within 30%. DD-PBE0's was 7%, r²SCAN's 10% and PBEsol's 19%. HSE06's median error in 16 measured quadrupole couplings' sizes was 8%, and 58 of 71 centres had the point group of their source's model. Signs weren't checked, and many of the measured values were read from abstracts or from others' tables. Another 8 measured centres have no finished calculation.", "known_error": "In tests in HSE06 on a few centres, the largest coupling of the atom with the most spin changed by up to 7% in a cell twice as large (5 centres, in SiC, AlN, Si₃N₄ and HfO₂), by up to 3% with a higher cutoff and finer grids (9 centres), and by under 1% when relaxed further (10). In the first two of those tests, weaker couplings changed by up to 11% and 6%. All of those were at the Γ point. For five more centres in smaller cells of InGaZnO₄, In₂O₃ and ZnO, three of them at a mean-value point, the higher cutoff and finer grids changed none by over 4%. In narrower gaps the spin reaches further, and the errors are larger: for Se⁺ in Si, in PBEsol, 512 sites on a mesh changed the nearest Si's coupling by about 20%, and a weaker one by over a factor of two. Each PAW file was tested on a few small radicals or free ions, against all-electron X2C in PySCF in the same functional, with the coupling's operator by our own code. Each isotope below has VASP's error in a for the worst test with s-like spin, and for the worst with pure p or d spin, whose a comes from polarisation alone, where there was such a test. Those errors are percentages of the all-electron HSE06 value, and a positive one lies on the side away from zero. With p or d spin, much of r²SCAN's and PBEsol's difference from HSE06 in a is this error in the core's treatment, so b and the atoms' spins compare the functionals more fairly. The field gradients weren't tested in that way. Quadrupole couplings of B, Zn, Ga, Ge and In may be somewhat off. Searching 61 defects again, with three times the random moves, found a lower state at 7 of their 183 stable charges (4%).", "definitions": "Couplings are for H = S·A·I, with the state's whole spin S, and include the sign of the isotope's magnetic moment. The isotropic part a is the contact term. The axial part b is half of the dipolar principal value of largest size, so an axial tensor has a + 2b along its axis and a − b across it. At g = 2, 28.0 MHz splits a line by 1 mT. Vzz is the electric field gradient's principal value of largest size, and η is |Vxx − Vyy|/|Vzz|. In the methods other than HSE06, b and Vzz are from the principal values whose axes lie nearest to HSE06's. An atom's spin is the net spin, in electrons, of all the space that is nearer to it than to any other atom, so a vacancy's is shared among its neighbours. The parts by angular momentum are those within its PAW sphere, which misses much of a diffuse orbital and can take in some of a neighbour's. Places are in Å from the defect's middle. They and the axes are in the Cartesian frame of the primitive cell below. A small v is a vacancy.", "notes": ["In the search this charge was never the lowest, at any Fermi level in the gap, so it would be seen only out of equilibrium, as after light or irradiation.", "A small a of Zr is rough, and wasn't used in finding the point group. The couplings were calculated with VASP's fine grid doubled. "], "structure_in_HSE06": {"in_words": "One Ga lies on a 7-fold site of Hf, with 5 O at 1.89 to 2.10 Å. One La lies on a 7-fold site of Zr, with 8 O at 2.32 to 2.78 Å. Those two atoms are 3.68 Å apart.", "atoms_as_element_x_y_z_spin": ["Ga -0.04 -1.27 -1.33 -0.01", "La 0.04 1.27 1.33 0.02", "O -0.69 0.40 -1.90 0.00", "O 0.93 -0.71 0.24 0.44", "O 1.17 -2.44 -2.35 0.00", "O -1.15 -2.25 -0.02 0.00", "O -1.46 -2.25 -2.52 0.00", "O 1.36 2.61 2.68 0.00", "O -1.99 0.39 0.53 0.00", "O -0.77 0.41 3.39 0.00", "O 1.58 2.61 -0.01 0.00", "O -1.23 2.91 0.00 0.00", "O -1.39 2.86 2.67 0.01", "O 1.98 0.06 -2.20 0.00", "O 1.58 -2.74 0.24 0.51", "O 1.83 -0.08 2.98 0.00"]}, "spin_on_all_atoms_by_element": {"HSE06": {"Ga": -0.01, "Hf": 0.0, "La": 0.02, "O": 1.02, "Zr": -0.03}, "DD-PBE0": {"Ga": -0.01, "Hf": 0.0, "La": 0.02, "O": 1.02, "Zr": -0.02}, "r²SCAN": {"Ga": 0.0, "Hf": -0.01, "La": 0.02, "O": 1.01, "Zr": -0.02}, "PBEsol": {"Ga": 0.0, "Hf": 0.0, "La": 0.02, "O": 1.0, "Zr": -0.02}}, "isotopes": {"¹³⁹La": {"I": "7/2", "γ/2π_MHz/T": 6.061, "Q_barn": 0.2, "natural_abundance_percent": 99.91, "tests_on_radicals": {"with pure d spin": "none", "with s-like spin": {"all_electron_a_in_HSE06_MHz": 2920, "VASP's_error_percent": {"HSE06": -8, "r²SCAN": -11, "PBEsol": -17}}, "VASP's_error_in_b_in_HSE06_percent": -2}}, "⁶⁹Ga": {"I": "3/2", "γ/2π_MHz/T": 10.248, "Q_barn": 0.171, "natural_abundance_percent": 60.108, "tests_on_radicals": {"with s-like spin": {"all_electron_a_in_HSE06_MHz": 1783, "VASP's_error_percent": {"HSE06": -1, "r²SCAN": -3, "PBEsol": 0}}, "with pure p spin": {"all_electron_a_in_HSE06_MHz": -310, "VASP's_error_percent": {"HSE06": 22, "r²SCAN": 31, "PBEsol": 5}}, "VASP's_error_in_b_in_HSE06_percent": -2}}, "¹⁷O": {"I": "5/2", "γ/2π_MHz/T": -5.774, "Q_barn": -0.0256, "natural_abundance_percent": 0.038, "tests_on_radicals": {"with s-like spin": {"all_electron_a_in_HSE06_MHz": -275, "VASP's_error_percent": {"HSE06": 3, "r²SCAN": 15, "PBEsol": 6}}, "with pure p spin": {"all_electron_a_in_HSE06_MHz": -58.8, "VASP's_error_percent": {"HSE06": 5, "r²SCAN": 69, "PBEsol": 19}}, "VASP's_error_in_b_in_HSE06_percent": 2}}, "⁹¹Zr": {"I": "5/2", "γ/2π_MHz/T": -3.975, "Q_barn": -0.176, "natural_abundance_percent": 11.22, "tests_on_radicals": {"with pure d spin": {"all_electron_a_in_HSE06_MHz": 241, "VASP's_error_percent": {"HSE06": 16, "r²SCAN": 58}}, "with s-like spin": {"all_electron_a_in_HSE06_MHz": -255, "VASP's_error_percent": {"HSE06": -12, "r²SCAN": -9, "PBEsol": -10}}, "VASP's_error_in_b_in_HSE06_percent": 0}}, "¹⁷⁷Hf": {"I": "7/2", "γ/2π_MHz/T": 1.728, "Q_barn": 3.37, "natural_abundance_percent": 18.6, "tests_on_radicals": {"with pure d spin": "none", "with s-like spin": {"all_electron_a_in_HSE06_MHz": 511, "VASP's_error_percent": {"HSE06": 10, "r²SCAN": 10, "PBEsol": 12}}, "VASP's_error_in_b_in_HSE06_percent": -7}}}, "about_the_shells": "No symmetry was imposed on the runs. The approximate point group has those of the crystal's operations that keep the nearby atoms within 0.07 Å (0.2 Å in a flexible network, if its bonds match), and the main spins and their couplings within 15%, in HSE06 or on a mesh if one was run. Spins and tensors are averaged over it, since the supercell and its k-point often have less symmetry than the defect. Where they split like nuclei by more than that, the group found is too low. A shell is the nuclei of one element that lie about as far from the defect's middle and whose principal values match within about 5% of the largest, by symmetry or by chance. Its values are their mean, and its place, neighbours and axis are those of one of them. Only the defect's own atoms, those with the most spin and the most strongly coupled are given, and none that lies nearly as close to the defect's image in the next cell. The values are for one frozen structure, whose spin can be gathered on fewer atoms than ESR finds. A real centre that hops or tunnels between like distortions shows their average, and one on another of the host's sites may differ.", "approximate_point_group": "C1", "shells": [{"nucleus": "¹³⁹La", "count": 1, "role": "the defect's own", "place_Å": "0.04 1.27 1.33", "from_the_nearest_atom_with_the_most_spin_Å": 4.43, "neighbours": "8 O at 2.32 to 2.78 Å", "spin_on_each_atom": {"HSE06": 0.016, "DD-PBE0": 0.016, "r²SCAN": 0.017, "PBEsol": 0.019}, "spin_in_its_sphere_in_HSE06": {"s": 0.002, "p": 0.009, "d": 0.003, "f": 0.002}, "isotropic_a_MHz": {"HSE06": 59.3, "DD-PBE0": 58.0, "r²SCAN": 66.6, "PBEsol": 42.8}, "axial_b_MHz": {"HSE06": 22.9, "DD-PBE0": 23.3, "r²SCAN": 24.6, "PBEsol": 26.1}, "principal_values_in_HSE06_MHz": [105, 36.6, 36.2], "axis_of_b_in_HSE06": "-0.35 0.72 0.60"}, {"nucleus": "⁶⁹Ga", "count": 1, "role": "the defect's own", "place_Å": "-0.04 -1.27 -1.33", "from_the_nearest_atom_with_the_most_spin_Å": 2.69, "neighbours": "5 O at 1.89 to 2.10 Å", "spin_on_each_atom": {"HSE06": -0.005, "DD-PBE0": -0.005, "r²SCAN": -0.004, "PBEsol": -0.003}, "spin_in_its_sphere_in_HSE06": {"s": -0.002, "p": -0.004}, "isotropic_a_MHz": {"HSE06": -29.1, "DD-PBE0": -27.4, "r²SCAN": -28.3, "PBEsol": -24.4}, "axial_b_MHz": {"HSE06": 0.26, "DD-PBE0": 0.3, "r²SCAN": 0.47, "PBEsol": 0.68}, "principal_values_in_HSE06_MHz": [-29.6, -29.2, -28.6], "quadrupole_coupling_eQVzz/h_MHz": {"HSE06": 15.3, "DD-PBE0": 15.3, "r²SCAN": 15.1, "PBEsol": 14.8}, "η_in_HSE06": 0.7}, {"nucleus": "¹⁷O", "count": 1, "role": "the one with the most spin in HSE06", "place_Å": "1.58 -2.74 0.24", "neighbours": "1 Hf at 2.12 Å, 1 O at 2.13 Å and 2 Zr at 2.15 to 2.19 Å", "spin_on_each_atom": {"HSE06": 0.505, "DD-PBE0": 0.497, "r²SCAN": 0.478, "PBEsol": 0.439}, "spin_in_its_sphere_in_HSE06": {"s": 0.012, "p": 0.437}, "isotropic_a_MHz": {"HSE06": -69.5, "DD-PBE0": -63.9, "r²SCAN": -90.0, "PBEsol": -43.7}, "core's_part_of_a_in_HSE06_MHz": 71.6, "axial_b_MHz": {"HSE06": -83.2, "DD-PBE0": -81.9, "r²SCAN": -79.0, "PBEsol": -70.3}, "principal_values_in_HSE06_MHz": [-236, 14.3, 13.2], "axis_of_b_in_HSE06": "-0.41 0.87 -0.26", "quadrupole_coupling_eQVzz/h_MHz": {"HSE06": -7.51, "DD-PBE0": -7.35, "r²SCAN": -6.85, "PBEsol": -5.96}, "η_in_HSE06": 0.24}, {"nucleus": "¹⁷O", "count": 1, "place_Å": "0.93 -0.71 0.24", "from_the_nearest_atom_with_the_most_spin_Å": 2.13, "neighbours": "1 Ga at 1.93 Å, 1 Zr at 2.10 Å, 1 O at 2.13 Å and 1 La at 2.43 Å", "spin_on_each_atom": {"HSE06": 0.444, "DD-PBE0": 0.44, "r²SCAN": 0.425, "PBEsol": 0.399}, "spin_in_its_sphere_in_HSE06": {"s": 0.01, "p": 0.382}, "isotropic_a_MHz": {"HSE06": -59.4, "DD-PBE0": -54.8, "r²SCAN": -76.9, "PBEsol": -38.9}, "core's_part_of_a_in_HSE06_MHz": 62.5, "axial_b_MHz": {"HSE06": -72.1, "DD-PBE0": -71.2, "r²SCAN": -68.9, "PBEsol": -62.2}, "principal_values_in_HSE06_MHz": [-204, 13.2, 12.2], "axis_of_b_in_HSE06": "-0.18 0.98 0.02", "quadrupole_coupling_eQVzz/h_MHz": {"HSE06": -6.4, "DD-PBE0": -6.26, "r²SCAN": -5.78, "PBEsol": -5.04}, "η_in_HSE06": 0.96}, {"nucleus": "¹⁷O", "count": 1, "place_Å": "3.38 -4.56 0.56", "from_the_nearest_atom_with_the_most_spin_Å": 2.58, "neighbours": "2 Zr at 2.04 to 2.17 Å and 1 Hf at 2.13 Å", "spin_on_each_atom": {"HSE06": 0.038, "DD-PBE0": 0.041, "r²SCAN": 0.052, "PBEsol": 0.064}, "spin_in_its_sphere_in_HSE06": {"s": 0.001, "p": 0.034}, "isotropic_a_MHz": {"HSE06": -7.59, "DD-PBE0": -7.24, "r²SCAN": -10.2, "PBEsol": -5.59}, "core's_part_of_a_in_HSE06_MHz": 5.61, "axial_b_MHz": {"HSE06": -6.76, "DD-PBE0": -7.12, "r²SCAN": -8.76, "PBEsol": -10.0}, "principal_values_in_HSE06_MHz": [-21.1, -0.92, -0.74], "axis_of_b_in_HSE06": "0.71 -0.69 -0.13", "quadrupole_coupling_eQVzz/h_MHz": {"HSE06": 1.29, "DD-PBE0": 1.2, "r²SCAN": 0.92, "PBEsol": 0.6}, "η_in_HSE06": 0.81}, {"nucleus": "⁹¹Zr", "count": 1, "place_Å": "2.62 -1.23 1.37", "from_the_nearest_atom_with_the_most_spin_Å": 2.15, "neighbours": "7 O at 2.05 to 2.30 Å", "spin_on_each_atom": {"HSE06": -0.019, "DD-PBE0": -0.018, "r²SCAN": -0.017, "PBEsol": -0.013}, "spin_in_its_sphere_in_HSE06": {"s": -0.003, "p": -0.001, "d": -0.015}, "isotropic_a_MHz": {"HSE06": 14.6, "DD-PBE0": 13.0, "r²SCAN": 11.9, "PBEsol": 9.7}, "axial_b_MHz": {"HSE06": -0.44, "DD-PBE0": -0.41, "r²SCAN": -0.38, "PBEsol": -0.4}, "principal_values_in_HSE06_MHz": [15.3, 14.8, 13.7], "axis_of_b_in_HSE06": "0.92 -0.05 -0.39", "quadrupole_coupling_eQVzz/h_MHz": {"HSE06": 36.3, "DD-PBE0": 36.2, "r²SCAN": 35.9, "PBEsol": 35.6}, "η_in_HSE06": 0.1}, {"nucleus": "¹⁷O", "count": 1, "place_Å": "0.73 -5.26 0.62", "from_the_nearest_atom_with_the_most_spin_Å": 2.68, "neighbours": "2 Zr at 2.05 to 2.16 Å and 1 Hf at 2.13 Å", "spin_on_each_atom": {"HSE06": 0.015, "DD-PBE0": 0.017, "r²SCAN": 0.021, "PBEsol": 0.025}, "spin_in_its_sphere_in_HSE06": {"p": 0.014}, "isotropic_a_MHz": {"HSE06": -2.4, "DD-PBE0": -2.22, "r²SCAN": -3.22, "PBEsol": -1.43}, "core's_part_of_a_in_HSE06_MHz": 2.35, "axial_b_MHz": {"HSE06": -3.03, "DD-PBE0": -3.16, "r²SCAN": -3.73, "PBEsol": -4.18}, "principal_values_in_HSE06_MHz": [-8.46, 0.67, 0.59], "axis_of_b_in_HSE06": "0.51 0.83 -0.23", "quadrupole_coupling_eQVzz/h_MHz": {"HSE06": 1.65, "DD-PBE0": 1.6, "r²SCAN": 1.45, "PBEsol": 1.28}, "η_in_HSE06": 0.64}, {"nucleus": "¹⁷⁷Hf", "count": 1, "place_Å": "2.87 -3.55 -1.24", "from_the_nearest_atom_with_the_most_spin_Å": 2.12, "neighbours": "7 O at 2.02 to 2.31 Å", "spin_on_each_atom": {"HSE06": -0.002, "DD-PBE0": -0.002, "r²SCAN": -0.003, "PBEsol": -0.001}, "spin_in_its_sphere_in_HSE06": {"d": -0.003}, "isotropic_a_MHz": {"HSE06": -5.24, "DD-PBE0": -5.07, "r²SCAN": -7.08, "PBEsol": -6.27}, "axial_b_MHz": {"HSE06": 1.37, "DD-PBE0": 1.37, "r²SCAN": 1.28, "PBEsol": 1.3}, "principal_values_in_HSE06_MHz": [-6.88, -6.34, -2.5], "axis_of_b_in_HSE06": "0.75 0.06 -0.66"}], "agreement_between_methods": {"about": "Each is against HSE06. The overlap is 1 − Σ|s − s′|/Σ(|s| + |s′|) over all atoms, and is 1 where their spins are the same. The counts and the mean are over the shells above that have a principal value of 5 MHz or more in HSE06, and the mean is of the changes' sizes, in the principal value whose axis lies nearest to that of HSE06's largest. DD-PBE0 has nearly HSE06's share of exact exchange in this host, so their agreement is little test.", "DD-PBE0": {"overlap_of_the_atoms'_spins": 0.99, "shells_with_the_same_sign_of_a": "8 of 8", "same_strongest_shell": true, "mean_change_in_the_largest_principal_value_percent": 4}, "r²SCAN": {"overlap_of_the_atoms'_spins": 0.96, "shells_with_the_same_sign_of_a": "8 of 8", "same_strongest_shell": true, "mean_change_in_the_largest_principal_value_percent": 16}, "PBEsol": {"overlap_of_the_atoms'_spins": 0.9, "shells_with_the_same_sign_of_a": "8 of 8", "same_strongest_shell": true, "mean_change_in_the_largest_principal_value_percent": 19}}, "host_crystal": {"space_group": "Pc", "primitive_cell_Å": ["0.0000 5.0511 0.0000", "-0.0077 0.0000 5.0781", "5.2654 0.0000 -0.0080"], "supercell_matrix": [[-2, 1, -1], [1, -2, -1], [-1, -2, 1]], "nearest_image_Å": 12.5}, "run_times": ["a rough start in PBEsol or PBEsol+U, an HSE06 relaxation, and the couplings in HSE06 and then in the three other methods, in VASP (144 atoms): 16,511 s on 16 vCPUs (AMD EPYC)."]}